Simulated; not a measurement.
{"formula": "MoO3", "space_group": "Pnma", "property": "an insulator's quasiparticle gap, as photoemission measures it", "method": {"name": "G₀W₀, starting from the crystal as relaxed in r²SCAN+rVV10", "program": "dft", "settings": {"start": "r²SCAN"}, "as_run": ["G₀W₀ from r²SCAN, by the DFT code, on the structure that r²SCAN+rVV10 relaxed in the DFT code, with the screening's full dependence on frequency and without spin–orbit coupling or phonons."], "by_quantity": ["band gap, least direct gap: G₀W₀ from r²SCAN"], "in_general": "One step of many-body perturbation theory corrects a starting functional's band edges for screened exchange and correlation. Excitons, phonons and spin–orbit coupling, which usually lower absorption edges, are left out. Started from r²SCAN it averaged 0.1 eV above 24 simple solids' measured gaps, and started from HSE06 0.3, scattering by 0.2. From r²SCAN, shallow filled d levels left gaps too narrow, by 1.4 eV in CuCl and 0.5 in ZnO, probably partly because our basis is incomplete. The DFT code calculates the quasiparticle levels. Our own scripts extrapolate them in plane waves and k-points, interpolate the corrections onto the crystal's denser bands, and for heavy atoms may estimate spin–orbit coupling from its effect in r²SCAN."}, "notes": ["G₀W₀ from r²SCAN, by the DFT code, on the structure that r²SCAN+rVV10 relaxed in the DFT code, with the screening's full dependence on frequency and without spin–orbit coupling or phonons."], "caution": "Some of these results are doubtful; see the notes after them.", "values": {"band_gap_by_G₀W₀_from_r²SCAN_in_eV": 3.64, "least_direct_gap_by_G₀W₀_from_r²SCAN_in_eV": 4.61, "excess_of_the_least_direct_gap_over_the_band_gap_by_G₀W₀_from_r²SCAN_in_eV": 0.98}, "structure": {"cell": {"a": 13.766, "b": 3.677, "c": 3.907}, "sites": [["Mo", "4c", 0.105, 0.25, 0.0779], ["O", "4c", 0.0889, 0.25, 0.5205], ["O", "4c", 0.2256, 0.25, 0.0345], ["O", "4c", 0.4338, 0.25, 0.4999]], "relaxed_in": "r²SCAN+rVV10", "starting_structure": "a measured one from the Crystallography Open Database"}, "notes_on_the_results": {"notes": ["Band gap by G₀W₀: 3.64 eV, indirect, from the zone-boundary point k = (0, 0.5, 0.5) to Γ. The least direct gap is 4.61 eV, at Γ. Here k is in the reciprocal axes of the conventional cell.", "In r²SCAN without rVV10, G₀W₀'s two edge states lie 2.32 eV apart. With bare exact exchange in place of r²SCAN's exchange and correlation they would lie 11.8 eV apart, so screening takes back 8.1 eV. The quasiparticles' weights Z are 0.73 at the top and 0.77 at the bottom.", "Convergence: 30 k-points, with the screening and the empty bands cut off at 100 eV, give an unconverged 3.51 eV. Extrapolating the mesh, from 12 and 30 points, changes that by −0.01 eV. Extrapolating the basis, by runs with harder PAW files and cutoffs of up to 260 eV on a coarser mesh, and by a remainder that is fitted to higher cutoffs in small cells, changes it by +0.14 eV. An edge lies between the mesh's points, where the correction is interpolated. The numerical error is about ±0.07 eV, mostly from the basis.", "Spin–orbit coupling changes r²SCAN's gap by under 0.02 eV."], "on_the_method": {"caveats": ["An edge lies between the mesh's points, where the correction is interpolated. The numerical error is about ±0.07 eV, mostly from the basis."], "uncertainty_of_the_calculation": {"band gap": "0.07 eV"}}}, "run_times": {"this_calculation": ["G₀W₀@r²SCAN quasiparticle energies with their ground state, 4 runs (16 atoms): from 34 s (4 k-points, 513 bands, 100 eV screening cutoff) to 6.0 min (4 k-points, 1,016 bands, 165 eV screening cutoff) on 4 vCPUs (AMD EPYC), summing to 9.6 min.", "G₀W₀@r²SCAN quasiparticle energies with their ground state, 2 runs (16 atoms): 4.2 min (30 k-points, 513 bands, 100 eV screening cutoff) and 4.6 min (4 k-points, 1,947 bands, 260 eV screening cutoff) on 16 vCPUs (AMD EPYC).", "r²SCAN+rVV10 single point with band energies (16 atoms, 50 k-points, bands at 12 k-points): 12 s on 4 vCPUs (AMD EPYC).", "r²SCAN single point, 2 runs (16 atoms): 5 s (50 k-points) and 10 s (196 k-points) on 4 vCPUs (AMD EPYC).", "r²SCAN single point with band energies (16 atoms, 50 k-points, bands at 67 k-points): 10 s on 16 vCPUs (Intel Xeon).", "r²SCAN single point with band energies (16 atoms, 50 k-points, bands at 8 k-points): 6 s on 4 vCPUs (AMD EPYC).", "r²SCAN+SOC single point with band energies (16 atoms, 50 k-points, with a search for the band edges over many further k-points): 2.8 min on 16 vCPUs (AMD EPYC).", "Together these used 3.8 vCPU-hours."]}}